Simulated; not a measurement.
{"formula": "W2PdPt8", "space_group": "C2/m", "property": "Bader charges", "method": {"name": "r²SCAN, with Bader's analysis of the density", "program": "our DFT code", "known_error": "In our tests on over 100 crystals, our DFT code's and VASP's mean charges of an element differed by 0.01 e in the median, and by about 0.3 e at most, in perchlorates, where our DFT code's match a calculation with all the electrons."}, "notes": ["Sites are numbered by element in the order of the structure's list, and are given only where an element's atoms differ by 0.05 e or more.", "A Bader charge is not an oxidation state: in a salt it's usually smaller, and in an alloy it also counts how the atoms share the space.", "Our own script averages the atoms' charges, and gives any maximum of the density on a bond between two like atoms of a non-metal or metalloid to those atoms.", "Electrons between the atoms, as in an electride, count as an atom's unless the density has a maximum there.", "The values leave out spin–orbit coupling."], "values": {"mean_charges_e": {"W": 1.26, "Pd": 0.1, "Pt": -0.33}, "charges_of_unlike_sites_e": {"Pt1": -0.38, "Pt2": -0.32, "Pt3": -0.39, "Pt4": -0.23}, "mean_basin_volumes_Å3": {"W": 12.5, "Pd": 14.2, "Pt": 16.1}}, "structure": {"cell": {"a": 14.21, "b": 3.917, "c": 6.246, "beta": 104.88}, "sites": [["W", "4i", 0.2735, 0, 0.3586], ["Pd", "2a", 0, 0, 0], ["Pt", "4i", 0.0969, 0, 0.4588], ["Pt", "4i", 0.1833, 0, 0.9152], ["Pt", "4i", 0.358, 0, 0.8024], ["Pt", "4i", 0.4508, 0, 0.2729]], "relaxed_in": "r²SCAN", "starting_structure": "a calculated one from the Alexandria database"}, "ground_state": {"method": "r²SCAN", "program": "our DFT code", "energy_above_hull_meV_per_atom": 40, "magnetic_order": "none"}, "run_times": {"this_property": ["Our DFT code, r²SCAN single point with Bader charges (11 atoms, 600 k-points): 40 s on 16 vCPUs (Intel Xeon)."]}}